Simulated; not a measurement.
{"material": "amorphous In₉₅Sn₅ oxide", "family": "amorphous oxide semiconductors", "design": {"base": "In", "second": "Sn", "second_percent": 5, "third": null, "third_percent": 0, "fourth": null, "fourth_percent": 0}, "nominal_atomic_percent": {"In": 37.62, "O": 60.4, "Sn": 1.98}, "method": "One cell of this glass, which learned potentials quenched from the melt and DFT then relaxed. One cell's values scatter about the glass's. Springs kept the hot anions from pairing. So fast a quench leaves more disorder than a real glass has, and the composition may really crystallise or unmix. VASP then calculated the cells in r²SCAN+rVV10 at one k-point, without spin. A cell counts as relaxed if no force is over 0.15 eV/Å. A learned potential proposes how the ions follow a strain or a field, and directions in which it slides are pinned. That can leave one cell's modulus a fifth too high. The moduli are Voigt's averages, an upper bound. Neighbours are counted within 1.32 times the cation's usual distance to its three nearest anions, and their means are over the cations. The mean bond length averages each kind of bond's median. The formation energy is from the elements' crystals and molecules, whose runs had their own cutoff and k-meshes, with no correction. The electrons' responses are plain r²SCAN's. ε∞ is from our DFT code, by perturbation theory on a 3×3×3 mesh, with the cells as VASP had relaxed them. The ions' part of κ is VASP's, with Born charges from a finite field at one k-point. The spectrum is VASP's, of independent electrons on a 3×3×3 mesh, with the empty bands raised by HSE06's shift. Tauc's line is fitted where α is 30,000 to 200,000 per cm, and no gap is given where it ends well below the cells' lowest transitions. The index is at 633 nm, from our DFT code's ε∞, with that spectrum's dispersion.", "check_against_measurements": {"summary": "Against measurements on dense films and bulk glasses of oxides and oxynitrides, this method's mean error, and its root-mean-square error in a change, were: density 1% low and 5% (45 cases); Young's modulus 18% low and 21% (29 cases); index 1% high and 3% (34 cases); dielectric constant κ 3% low and 37% (76 cases); Tauc gap 13% low and 23% (31 cases, and 1 with no value). Over amorphous materials of all sorts, they were 1% high and 2% for 50 bond lengths, and 1% high and 13% for 53 coordination numbers. No formation energy or thermal conductivity was compared. Those cases had ε∞ from VASP's finite field at one k-point, so the index and κ with our DFT code's ε∞ haven't been compared with measurements.", "properties": {"density": {"bar": "met", "least_change_taken_as_resolved": "12%"}, "Young's modulus": {"bar": "missed, with an error in a change of 21% (23% among films), against a bar of 11% and 64% for predicting no change", "least_change_taken_as_resolved": "26%"}, "refractive index": {"bar": "missed, with an error in a change of 4.1% among films, against a bar of 3.5% and 19% for predicting no change", "least_change_taken_as_resolved": "7%"}, "dielectric constant κ": {"bar": "missed, with an error in a change of 37% (45% among films), against a bar of 15% and 90% for predicting no change", "least_change_taken_as_resolved": "57%"}, "mean bond length": {"bar": "missed, with an error in a change of 2.7% among films, against a bar of 2% and 22% for predicting no change", "least_change_taken_as_resolved": "4%"}, "mean coordination number": {"bar": "missed, with an error in a change of 13% (15% among films), against a bar of 10% and 69% for predicting no change", "least_change_taken_as_resolved": "17%"}}}, "atoms_in_the_cell": {"In": 38, "O": 61, "Sn": 2}, "density_g_per_cm3": 6.877, "youngs_modulus_gpa": 106.218, "mean_coordination": 5.675, "mean_bond_length_angstrom": 2.156, "formation_energy_ev_per_atom": -1.773, "static_dielectric_constant": 17.654, "refractive_index": 2.225, "bulk_modulus_gpa": 106.64, "shear_modulus_gpa": 39.812, "electronic_dielectric_constant": 4.577, "hse06_gap_between_levels_at_gamma_ev": 2.031, "failures": [], "structure_from_the_learned_potential": {"cubic_cell_side_angstrom": 11.049, "positions_angstrom": {"In": [[2.038, 7.552, 4.498], [5.327, 7.234, 6.838], [5.905, 7.302, 1.226], [7.902, 2.624, 7.629], [7.175, 5.198, 9.559], [10.961, 4.57, 7.311], [5.308, 1.944, 5.531], [7.719, 2.702, 1.547], [4.743, 4.284, 0.894], [2.857, 9.286, 1.26], [9.205, 2.807, 4.8], [10.605, 8.257, 6.853], [2.194, 1.878, 6.782], [2.017, 0.406, 10.124], [3.144, 9.794, 7.152], [8.109, 7.825, 3.964], [0.699, 7.723, 9.454], [10.544, 5.094, 3.512], [2.377, 0.073, 4.101], [7.699, 10.837, 3.099], [10.676, 9.174, 1.369], [2.435, 3.697, 3.524], [10.448, 10.385, 4.519], [7.987, 0.255, 10.563], [3.907, 6.771, 9.737], [1.666, 6.337, 1.381], [4.738, 0.944, 1.954], [5.118, 10.102, 9.765], [5.181, 9.565, 4.369], [8.202, 5.916, 6.608], [0.128, 1.662, 2.139], [7.334, 10.246, 6.8], [3.47, 4.816, 6.444], [10.583, 0.571, 7.56], [6.331, 4.583, 4.016], [1.829, 3.886, 10.658], [10.07, 2.755, 10.309], [9.482, 5.805, 0.787]], "O": [[5.665, 2.822, 1.949], [6.602, 6.255, 5.302], [4.463, 5.74, 7.998], [9.061, 9.603, 11.031], [0.984, 1.97, 0.19], [9.493, 10.269, 6.544], [6.45, 1.106, 7.154], [0.68, 10.782, 2.708], [3.764, 3.062, 10.323], [8.751, 4.619, 8.106], [0.248, 4.028, 9.318], [4.072, 2.869, 7.261], [2.781, 4.482, 1.499], [9.289, 9.389, 2.961], [5.349, 9.282, 6.497], [2.81, 1.756, 2.858], [7.113, 3.237, 5.56], [9.745, 7.964, 8.781], [6.01, 0.947, 10.08], [9.422, 1.593, 0.899], [6.966, 0.591, 1.388], [8.309, 3.845, 3.162], [3.582, 0.692, 5.774], [0.303, 8.547, 4.965], [1.536, 8.141, 2.436], [9.835, 2.404, 6.745], [0.1, 4.696, 1.284], [3.052, 9.303, 5.085], [6.266, 8.749, 10.827], [5.445, 5.707, 10.651], [8.84, 7.684, 5.894], [0.262, 3.082, 3.639], [3.748, 10.949, 0.269], [3.889, 10.202, 2.804], [10.94, 7.318, 0.372], [9.247, 6.514, 2.767], [7.049, 6.975, 8.266], [8.416, 4.02, 11.028], [1.164, 9.383, 7.976], [9.796, 4.858, 5.481], [1.125, 1.398, 8.51], [9.076, 1.353, 9.087], [0.854, 0.553, 5.629], [9.304, 1.005, 3.776], [1.535, 5.657, 3.646], [1.238, 9.643, 10.928], [2.014, 6.076, 10.251], [7.359, 9.744, 4.829], [5.797, 5.524, 2.288], [6.353, 8.452, 2.916], [6.424, 3.412, 8.852], [1.644, 3.82, 6.235], [7.899, 6.714, 10.962], [3.764, 7.492, 0.778], [3.64, 6.681, 5.54], [3.996, 8.6, 8.755], [3.688, 0.362, 8.631], [7.305, 9.958, 8.824], [5.782, 0.65, 3.91], [4.326, 3.782, 4.653], [0.649, 6.536, 7.546]], "Sn": [[8.032, 8.313, 9.737], [4.909, 2.123, 8.92]]}}, "structure_relaxed_by_dft": {"cubic_cell_side_angstrom": 11.043, "positions_angstrom": {"In": [[2.037, 7.546, 4.501], [5.33, 7.232, 6.821], [5.901, 7.294, 1.225], [7.906, 2.624, 7.624], [7.178, 5.195, 9.558], [10.964, 4.574, 7.299], [5.31, 1.946, 5.527], [7.72, 2.69, 1.552], [4.737, 4.278, 0.896], [2.858, 9.281, 1.263], [9.199, 2.809, 4.794], [10.6, 8.266, 6.854], [2.196, 1.876, 6.778], [2.01, 0.402, 10.115], [3.141, 9.79, 7.152], [8.099, 7.811, 3.962], [0.709, 7.72, 9.454], [10.543, 5.093, 3.512], [2.372, 0.069, 4.098], [7.686, 10.815, 3.094], [10.666, 9.158, 1.367], [2.43, 3.696, 3.537], [10.434, 10.385, 4.512], [7.985, 0.256, 10.559], [3.914, 6.77, 9.729], [1.676, 6.332, 1.384], [4.739, 0.944, 1.951], [5.114, 10.103, 9.758], [5.17, 9.56, 4.373], [8.204, 5.908, 6.602], [0.133, 1.665, 2.127], [7.322, 10.244, 6.801], [3.469, 4.816, 6.441], [10.574, 0.568, 7.554], [6.323, 4.584, 4.011], [1.827, 3.885, 10.657], [10.065, 2.756, 10.296], [9.477, 5.794, 0.785]], "O": [[5.668, 2.824, 1.954], [6.611, 6.267, 5.284], [4.464, 5.743, 7.99], [9.052, 9.591, 11.031], [0.988, 1.966, 0.186], [9.478, 10.263, 6.536], [6.449, 1.111, 7.149], [0.675, 10.777, 2.699], [3.763, 3.056, 10.32], [8.758, 4.619, 8.114], [0.256, 4.028, 9.303], [4.067, 2.876, 7.261], [2.776, 4.47, 1.503], [9.281, 9.377, 2.956], [5.341, 9.285, 6.512], [2.811, 1.759, 2.86], [7.111, 3.256, 5.572], [9.743, 7.959, 8.783], [6.007, 0.954, 10.083], [9.416, 1.583, 0.895], [6.949, 0.573, 1.382], [8.295, 3.852, 3.158], [3.588, 0.689, 5.764], [0.315, 8.563, 4.968], [1.534, 8.14, 2.441], [9.836, 2.4, 6.737], [0.1, 4.671, 1.284], [3.05, 9.293, 5.089], [6.243, 8.725, 10.803], [5.448, 5.701, 10.648], [8.86, 7.665, 5.882], [0.251, 3.076, 3.64], [3.74, 10.95, 0.269], [3.887, 10.198, 2.805], [10.936, 7.3, 0.374], [9.245, 6.51, 2.762], [7.05, 6.973, 8.254], [8.41, 4.01, 11.028], [1.159, 9.398, 7.978], [9.792, 4.853, 5.478], [1.121, 1.403, 8.507], [9.073, 1.349, 9.076], [0.853, 0.555, 5.626], [9.274, 1.004, 3.779], [1.536, 5.656, 3.652], [1.228, 9.632, 10.917], [2.019, 6.07, 10.237], [7.349, 9.722, 4.833], [5.746, 5.535, 2.307], [6.344, 8.454, 2.906], [6.426, 3.412, 8.848], [1.644, 3.817, 6.214], [7.895, 6.713, 10.961], [3.756, 7.48, 0.782], [3.651, 6.672, 5.521], [3.974, 8.603, 8.759], [3.683, 0.367, 8.618], [7.306, 9.958, 8.825], [5.788, 0.65, 3.907], [4.328, 3.781, 4.651], [0.667, 6.54, 7.528]], "Sn": [[8.026, 8.307, 9.731], [4.91, 2.126, 8.917]]}}, "run_times": ["r²SCAN response to a field in our DFT code, 4 runs (101 atoms): 33 to 48 s each on one H100."]}